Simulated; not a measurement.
{"formula": "Ca2Cu2Sn3", "space_group": "Cmcm", "property": "relaxed structure and formation energy", "method": {"name": "r²SCAN", "program": "dft", "known_error": "On alloys and other crystals with few anions or none in our tests, it missed measured formation enthalpies by 0.05 eV per atom and volumes by 1.5% on average. Its competing phases and elements may have used any of our builds. Put on one zero, their energies agreed within 0.13 meV per atom in nine of ten, but about one magnetic run in fifty ended in another state."}, "notes": ["A learned potential took the relaxation's first steps, and DFT finished it. No distortion of lower symmetry was looked for, except any that an order of spins or orbitals brings, so the crystal may be unstable against one.", "The values with spin–orbit coupling rest on a further run, with no atom moved. All the others leave it out.", "The hull is built from a list of measured and predicted phases of these elements, in the same method. Most of those were relaxed by a learned potential and then loosely by DFT, which in a few left the potential's cell as it was.", "In our tests the cohesive energies of 22 transition metals missed by 0.4 eV per atom on average, and a compound carries its elements' errors in proportion.", "The states at the Fermi level are averaged over about 0.1 eV.", "A label such as Ca1 counts that element's sites, in the structure's order.", "The formation energy is relative to fcc Ca, fcc Cu and grey Sn.", "Our list of phases has no other structure of this formula, so none was compared.", "r²SCAN puts grey tin, the reference for Sn, about 0.1 eV per atom too far below white tin, the metal (against the real difference in Mehl et al., arXiv:2010.07168). So a metal's formation energy can be about 0.1 eV too high for each Sn atom, as our fit to measured intermetallics also finds, with a wide scatter. That changes its energy above the hull only where elemental Sn is a competing phase."], "structure": {"cell": {"a": 4.581, "b": 19.59, "c": 7.199}, "sites": [["Ca", "4c", 0, 0.0483, 0.25], ["Ca", "4c", 0, 0.8378, 0.25], ["Cu", "8f", 0, 0.3036, 0.5677], ["Sn", "4c", 0, 0.2237, 0.25], ["Sn", "8f", 0, 0.43, 0.0548]], "relaxed_in": "r²SCAN", "before_relaxation": {"source": "a calculated one from the Alexandria database", "space_group": "Cmcm", "cell": {"a": 4.6, "b": 19.847, "c": 7.25}, "sites": [["Ca", "4c", 0, 0.0472, 0.25], ["Ca", "4c", 0, 0.8374, 0.25], ["Cu", "8f", 0, 0.3027, 0.5652], ["Sn", "4c", 0, 0.2222, 0.25], ["Sn", "8f", 0, 0.4297, 0.0535]]}}, "values": {"formation_energy_eV_per_atom": -0.416, "energy_above_hull_meV_per_atom": 42, "cohesive_energy_eV_per_atom": 3.52, "band_gap_eV": 0.0, "states_at_fermi_level_per_eV_per_atom": 0.35, "unenhanced_sommerfeld_coefficient_mJ_per_K2_per_mol_of_atoms": 0.84, "density_g_per_cm3": 5.79, "volume_Å3_per_atom": 23.08, "magnetic_order": "none", "formation_energy_with_spin_orbit_eV_per_atom": -0.417, "band_gap_with_spin_orbit_eV": 0.0, "states_at_fermi_level_with_spin_orbit_per_eV_per_atom": 0.36, "dimensions_of_bonding": 3, "is_polar": false, "nearest_neighbours_Å": {"Cu–Cu": 2.63, "Cu–Sn": 2.63, "Ca–Cu": 3.06, "Ca–Sn": 3.2}, "neighbours": {"Ca1": "9 Sn (4 at 3.20, 1 at 3.44 and 4 at 3.55 Å)", "Ca2": "6 Cu (2 at 3.06 and 4 at 3.31 Å) and 6 Sn (2 at 3.20 and 4 at 3.24 Å) [2 more Sn at 3.80 Å]", "Cu": "1 Cu at 2.63 Å, 4 Sn (1 at 2.63, 2 at 2.69 and 1 at 2.77 Å) and 3 Ca (1 at 3.06 and 2 at 3.31 Å) [2 more Cu at 3.26 Å]", "Sn1": "6 Cu (4 at 2.69 and 2 at 2.77 Å) and 3 Ca (2 at 3.20 and 1 at 3.44 Å) [2 more Ca at 3.80 Å]", "Sn2": "1 Cu at 2.63 Å, 2 Sn at 2.81 and 2.86 Å and 6 Ca (2 at 3.20, 2 at 3.24 and 2 at 3.55 Å)"}, "lowest_mixture_of_other_formulas": [{"formula": "CaCu2Sn2", "space_group": "C2/m", "share_of_atoms": 0.571, "formation_energy_eV_per_atom": -0.338, "structure_is_from": "the Materials Project"}, {"formula": "Ca6Cu2Sn7", "space_group": "C2/m", "share_of_atoms": 0.429, "formation_energy_eV_per_atom": -0.617, "structure_is_from": "the Materials Project"}], "energy_above_that_mixture_meV_per_atom": 42}, "notes_on_the_results": {"notes": ["The relaxed crystal is itself among the listed phases, one from Alexandria.", "No moments survive from a start with parallel spins."]}, "run_times": {"relaxation_and_ground_state": ["The learned potential PET-MAD, first guess at the structure, which DFT may not use (14 atoms): 21 s on 4 vCPUs (AMD EPYC).", "r²SCAN single point (14 atoms, 36 k-points, spin-polarised): 5 s on 16 vCPUs (AMD EPYC).", "r²SCAN single point, 3 runs (14 atoms): from 19 s (135 k-points, light settings) to 56 s (360 k-points) on 4 vCPUs, summing to 1.8 min.", "r²SCAN relaxation (14 atoms, 120 k-points, 4 steps): 23 s on 4 vCPUs (Intel Xeon 6975P-C).", "r²SCAN relaxation (14 atoms, 360 k-points, 4 steps): 26 s on 16 vCPUs (Intel Xeon).", "r²SCAN single point with band energies (14 atoms, 162 k-points, bands at 152 k-points): 13 s on 16 vCPUs (AMD EPYC).", "r²SCAN single point with density of states (14 atoms, 80 k-points, 640-point k-mesh for the density of states): 81 s on 4 vCPUs (Intel Xeon Platinum 8259CL).", "r²SCAN+SOC single point with density of states (14 atoms, 80 k-points, 640-point k-mesh for the density of states): 61 s on 16 vCPUs (Intel Xeon Platinum 8488C).", "Together these used 44 vCPU-minutes."]}}